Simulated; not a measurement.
{"film": "amorphous In–Zn oxide (In:Zn = 1:3)", "defect": "one added H", "series": "Added H atoms in amorphous In–Zn oxide (In:Zn = 1:3), from site to site", "method": "Plane-wave PAW DFT in our DFT code, at the one k-point (¼, ¼, ¼) and at the film's own fixed lattice. r²SCAN found the structures, with the middle of a smooth cutoff at 330 eV in the searches and then at 540 eV. HSE06, DD-PBE0 and HISS are single points at those structures, at 510 eV. DD-PBE0 has 1/ε∞ = 0.252 of exact exchange, by the film's calculated ε∞, and HISS is a double range-separated hybrid. An even number of electrons was relaxed without spin, and then tested for a lower magnetic state in r²SCAN, but in the hybrids only at saddles with a narrow gap. \"HSE06, relaxed\" is no single point, but has each structure converged again in HSE06. At each charge DFT relaxed starting structures about the site, and for a full shell that stayed there a learned potential proposed more. The lowest form at the site was taken, which needn't be the lowest in the cell. Where hops were searched, it then settled, step by step, into any lower minimum that it reaches with its electrons kept, either over less than 0.2 eV or, if that minimum is no hop away, by a way no higher than its lowest hop. Values are for the settled form unless they say otherwise. H was searched throughout one sphere, of radius 3.5 Å about an O, so its forms lie at different places. At +1 it's a hydroxyl. At −1 it was searched as H⁻ on metal, and separately as a hydroxyl beside two electrons that metals trap within 4.2 Å of the H, and a level takes the lower of those in each method unless it says otherwise. That second search mostly began by drawing two metals together as the O between them made way. It had no learned potential, hops or settling, so how fast its form arises is unknown, and charge 0 wasn't started from it. A formation energy has the Fermi level at the conduction edge, counts O from ½O₂ and H from ½H₂ at rest, and has Kumagai and Oba's correction for a charge's images. A level (q/q′) is the Fermi level at which those charges tie. Levels are counted from the same method's conduction edge in the perfect cell, with its atoms at rest, so a negative one is in the gap and a positive one in the band. That edge is at Γ, from a 2×2×2 mesh. Electrons that spread over more than a quarter of the atoms are the band's, and give no value. Atoms' shares and charges, lengths and harmonic wavenumbers are r²SCAN's. A free energy adds the ideal gas and three modes for each atom that comes or goes, and no other change in the film's vibrations or edges. To see whether the glass itself had relaxed, each full shell's form was undone, with any missing O put back in the best of up to 25 holes. A form one hop away wasn't, and may include such a gain. It's the end of one of the lowest few hops, and others may end lower. In, Ga and Zn count as bonded to O within 2.65, 2.35 and 2.5 Å, and to H within 2.45, 2.2 and 2.25. A bond to O is broken or made if it passes that by 0.15 Å on both sides. Coordinates are in Å from the O, the vacant site, the H or the middle of two H.", "film's_making": "The film is modelled by 7 cubic, periodic and stoichiometric cells of 153 atoms, with no surface and no hydrogen of their own. A learned potential cooled each from a melt, at 30 K/ps from 1,900 to 700 K, at no pressure. Most compositions were cooled more slowly, but those like this one then tend to crystallise. 3 more of this film's cells were dropped for beginning to crystallise. r²SCAN relaxed the cells to zero pressure, though a cube keeps a shear stress of about 1 GPa, and aged them: it put a vacancy (neutral, and +2) or a proton at each O, or a hydride beside each metal atom, relaxed, undid that and relaxed again, and kept any form that was over 0.04 eV lower with no O–O or metal–metal bond. A wider search can still find lower ones. A sputtered or ALD film isn't made so, and its structure may differ.", "known_errors": "At 34 sites r²SCAN's search was repeated with twice the effort and another seed. Of their 60 forms, 49 kept their energy within 0.05 eV. Seven came out lower, by up to 0.4 eV (about 30% of r²SCAN's gap), and four higher, by up to 0.75. Forms in five compositions were relaxed again in cells eight times as large, in r²SCAN at the lower cutoff and with no new search. Some bare vacancies then gave their electrons to the band, and fell by 0.4 to 1.5 eV (30% of r²SCAN's gap or more), so the small cell can hold forms that a film wouldn't. They were all three neutral ones whose filled level lay within 0.3 eV of the conduction edge, three of 13 from there to 0.7, and seven of nine at +1 within 0.6, but none of 13 deeper forms. With electrons kept at the defect, 39 levels moved by 0.05 eV (root mean square; 4% of that gap), and 81 formation energies by 0.06, but 20 others, in which more than five atoms move over 0.5 Å, by 0.18 (15%). At the same structures, 16 r²SCAN levels differed in VASP by 0.04 eV, and 40 formation energies by 0.07 (root mean squares; 3 and 5% of the gap). From each method's conduction edge, 29 levels lay on average 0.57 eV higher in r²SCAN than in the RPA with G₀W₀'s edge, and 0.40 higher in HSE06 (19 and 14% of G₀W₀'s gap). DD-PBE0's and HISS's differed from the RPA's by 2 and 5% of it (root mean squares), though their gaps are 17% wider. Those tests were made before the hydroxyl was searched at −1. With about twice the starts its energy stayed within 0.05 eV at 17 of 24 sites, fell at six, by up to 0.3 eV (about 25% of r²SCAN's gap), and rose at one, by 0.4. A site then also starts from the whole cell's other minima, which lowered about one in eight, by a median of 0.3 eV and up to 1.2. Others may be missed by as much. In cells eight times as large, 20 forms with two electrons trapped beside one H were relaxed again too. Five of the nine whose filled level lay over r²SCAN's conduction edge or within 0.3 eV of it gave them to the band, but none of 11 deeper ones. With their electrons kept, their levels moved by 0.05 eV (root mean square; 3% of r²SCAN's gap). With the hydroxyl, 13 r²SCAN levels differed in VASP by 0.02 eV (2% of the gap), and 11 lay on average 0.57 eV over the RPA's, HSE06's 0.36 over, DD-PBE0's 0.04 under and HISS's 0.06 over (19, 12, 1 and 2% of G₀W₀'s gap). The correction for images puts its whole charge at the H, which by a model of two point charges lowers its level by about 0.02 eV.", "lab_check": "We found no measured thermodynamic level or formation energy of this defect in an amorphous film, so those and their trends with composition are unchecked. r²SCAN and HSE06 make H a shallow donor in crystalline ZnO, In₂O₃ and β-Ga₂O₃, as H or muonium is observed to be, while DD-PBE0 and HISS put its (+1/−1) level 0.3 eV under β-Ga₂O₃'s conduction edge. In dense amorphous InGaZnO₄ each method makes the lowest H⁺ stabler than the lowest H⁻ up to the conduction edge, in all eight cells, and in HSE06 no neutral atom was stable at any of 58 sites, as measured carriers and muons imply. A hydroxyl beside two trapped electrons, which was searched after that check, is stabler than the cell's lowest H⁺ at the edge in one of them in DD-PBE0 and HISS, and in none in r²SCAN or HSE06. With no bar set, H⁻'s filled level there (at the 50 or so sites where it stood out from the valence band) was on average 27% shallower in HSE06 than a measured state that grows with H but may be OH's, and 3 to 6% deeper in HISS and DD-PBE0. Five of hydrogen's harmonic wavenumbers in crystalline ZnO and In₂O₃ were 5.3% from measured ones in r²SCAN (root mean square, with the stretches' anharmonicity taken out), which just misses our bar of 5%. HSE06's gap of amorphous InGaZnO₄ is 21% under measured ones, and DD-PBE0's and HISS's are 8 to 9% over.", "cell": {"atoms": "In18 Zn54 O81", "side_Å": 12.46, "film's_density_g/cm³": 6.03}, "site": "cell 6, site 133, an O that was chosen at random, apart from its cell's others", "cell's_gap_eV": {"r²SCAN": 0.94, "HSE06": 2.08, "DD-PBE0": 2.78, "HISS": 2.96, "HSE06, relaxed": 2.11}, "calculated_static_permittivity_in_the_correction": 13.3, "charges": [{"charge": "+1", "starting_structures": "55, of which 10 went to another place or bonding", "hydrogen_is": "a hydroxyl", "hydrogen": [{"nearest_O_Å": 1.005, "next_O_Å": 1.66, "between_those_O_Å": 2.63, "nearest_O's_metals": "Zn at 2.04 Å (4 O), Zn at 2.05 Å (4 O), In at 2.21 Å (6 O)", "Bader_charge_e": 0.63}], "from_the_chosen_site_Å": 1.57, "film's_change": {"furthest_move": "Zn by 1.13 Å", "move_over_0.5_Å": "2 Zn, 4 O and 1 In", "bonds_broken": "3 Zn–O", "bonds_made": "2 In–O and 3 Zn–O"}, "atoms_within_3.5_Å_xyz": "H 0.00 0.00 0.00; O 0.88 -0.38 0.30; O -1.26 1.07 -0.20; Zn 1.73 1.46 0.52; Zn 0.31 -1.01 2.17; In 1.22 -2.40 -0.53; O -0.80 -2.43 -1.12; Zn -1.34 1.33 -2.14; O -0.92 0.28 2.78; O 2.07 1.62 -1.50; O -0.25 0.02 -3.14; Zn -1.67 -2.70 0.63; In -1.26 2.85 0.93; O 0.07 -2.89 1.52; In -3.24 0.52 0.19; O 0.76 3.21 0.36; O -2.84 -1.32 1.29", "H's_wavenumbers_cm⁻¹": [2962, 1125, 1039], "formation_energy_eV": {"r²SCAN": -1.35, "HSE06": -1.12, "DD-PBE0": -0.82, "HISS": -0.79, "HSE06, relaxed": -1.1}, "of_which_the_images'_correction_in_r²SCAN_eV": 0.09, "a_lower_form_one_hop_away": {"hop": "the proton moves to another O", "barrier_in_r²SCAN_eV": 1.2, "formation_energy_eV": {"r²SCAN": -1.5, "HSE06": -1.32, "DD-PBE0": -1.02, "HISS": -1.01, "HSE06, relaxed": -1.3}}}, {"charge": "0", "searched_without": "any start from the hydroxyl beside trapped electrons, which with one electron may be a form too, and the lowest", "starting_structures": "2, of which 1 trapped their charge elsewhere in the film and 1 gave electrons to the conduction band", "no_form": "r²SCAN found none here, and the hybrids weren't tried."}, {"charge": "−1", "searched_as": "H⁻ on metal", "starting_structures": "45, of which 10 went to another place or bonding and 8 gave electrons to the conduction band", "hydrogen_is": "H on metal", "hydrogen": [{"nearest_O_Å": 2.565, "its_metals": "In at 1.76 Å (4 O)", "Bader_charge_e": -0.39}], "from_the_chosen_site_Å": 2.79, "film's_change": {"furthest_move": "O by 1.30 Å", "move_over_0.5_Å": "1 O", "bonds_broken": "1 In–O", "bonds_made": "1 Zn–O"}, "atoms_within_3.5_Å_xyz": "H 0.00 0.00 0.00; In 0.29 0.51 1.66; Zn -0.53 0.12 -2.47; O 0.41 1.67 -1.90; Zn 2.03 1.38 -0.80; Zn -2.74 0.02 0.23; O -1.90 -0.14 2.00; O 0.45 -1.60 -2.33; O 2.35 1.21 1.15; O -2.39 -0.18 -1.71; O 0.54 -1.32 2.76; Zn -1.27 -1.94 2.20; Zn 2.25 -1.59 -1.64; O -1.25 -2.94 0.38; Zn -0.92 2.95 -1.32; O 2.54 -2.26 0.15", "H's_wavenumbers_cm⁻¹": [1644, 607, 448], "highest_filled_Kohn–Sham_level_with_over_8%_on_H,_where_near_or_over_the_valence_edge_eV": {"HSE06": -1.85, "DD-PBE0": -2.55, "HISS": -2.45}, "formation_energy_eV": {"r²SCAN": 1.37, "HSE06": 1.2, "DD-PBE0": 0.88, "HISS": 0.82, "HSE06, relaxed": 1.17}, "of_which_the_images'_correction_in_r²SCAN_eV": 0.12, "to_add_for_a_free_energy_eV": {"for its H, against 0.05 bar of H₂": {"100 °C": 0.28, "250 °C": 0.39}}}, {"charge": "−1", "searched_as": "a hydroxyl beside two trapped electrons", "starting_structures": "97, of which 73 gave electrons to the conduction band, 14 went to another place or bonding and 1 trapped their charge elsewhere in the film", "hydrogen_is": "a hydroxyl", "hydrogen": [{"nearest_O_Å": 0.974, "next_O_Å": 2.15, "between_those_O_Å": 2.91, "nearest_O's_metals": "Zn at 2.05 Å (4 O), In at 2.23 Å (6 O), In at 2.27 Å (4 O)", "Bader_charge_e": 0.6}], "trapped_electrons": {"of_the_highest_filled_level": "In with 4 O has 17% (and gains 0.62 e), Zn with 3 O has 16% (and gains 0.44 e)", "closest_of_those_metals": "In–Zn at 2.55 Å, against 3.37 in the perfect film"}, "from_the_chosen_site_Å": 0.98, "film's_change": {"furthest_move": "O by 1.96 Å", "move_over_0.5_Å": "4 O, 1 Zn and 1 In", "bonds_broken": "2 In–O and 2 Zn–O", "bonds_made": "3 In–O and 2 Zn–O"}, "atoms_within_3.5_Å_xyz": "H 0.00 0.00 0.00; O -0.16 0.86 -0.42; O -1.22 -1.35 1.14; O 0.62 0.49 2.34; In -2.42 0.79 -0.34; Zn 0.02 1.11 -2.44; In 0.12 2.46 1.12; O 0.71 -2.53 -1.00; Zn -1.44 0.01 2.51; Zn -0.16 -2.85 0.74; Zn 1.74 -1.08 2.13; O -1.91 1.91 1.47; O 3.16 -0.73 0.59; O 1.26 -0.24 -3.07; O -1.92 1.06 -2.55; Zn 3.07 1.20 0.71; Zn 0.31 -1.92 -2.79", "H's_wavenumbers_cm⁻¹": [3600, 838, 724], "trapped_electrons'_Kohn–Sham_level_eV": {"r²SCAN": -0.22, "HSE06": -0.85, "DD-PBE0": -1.52, "HISS": -1.36, "HSE06, relaxed": -0.91}, "formation_energy_eV": {"r²SCAN": 1.03, "HSE06": 0.94, "DD-PBE0": 0.62, "HISS": 0.74, "HSE06, relaxed": 0.91}, "of_which_the_images'_correction_in_r²SCAN_eV": 0.08, "relaxed_at_+1,_in_r²SCAN_at_the_lower_cutoff": {"over_the_form_given_at_+1_eV": 0.18, "film's_furthest_atom_from_its_first_place_Å": 0.62}}], "level_(+1/−1)_from_the_conduction_edge_eV": {"r²SCAN": 1.19, "HSE06": 1.03, "DD-PBE0": 0.72, "HISS": 0.76, "HSE06, relaxed": 1.01}, "that_level_with_each_form_at_−1_eV": {"searched as H⁻ on metal": {"r²SCAN": 1.36, "HSE06": 1.16, "DD-PBE0": 0.85, "HISS": 0.8, "HSE06, relaxed": 1.14}, "searched as a hydroxyl beside two trapped electrons": {"r²SCAN": 1.19, "HSE06": 1.03, "DD-PBE0": 0.72, "HISS": 0.76, "HSE06, relaxed": 1.01}}, "that_level_with_the_lower_forms_one_hop_away_eV": {"r²SCAN": 1.27, "HSE06": 1.13, "DD-PBE0": 0.82, "HISS": 0.87, "HSE06, relaxed": 1.11}, "stable_charge_at_the_conduction_edge,_before_any_hop": {"r²SCAN": "+1", "HSE06": "+1", "DD-PBE0": "+1", "HISS": "+1", "HSE06, relaxed": "+1"}, "those_methods_agree_on_it": true, "repeats": [{"method": "Exact exchange with RPA correlation in our DFT code, on r²SCAN's orbitals, with a screening cutoff of 200 eV and at the same k-point and structures. The program warns of so coarse a mesh, but in one InGaZnO₄ cell a 2×2×2 one moved a level and two barriers by under 0.01 eV (about 1% of a barrier). The gap and the edge are G₀W₀'s, on r²SCAN, with a 2×2×2 mesh and a screening cutoff of 100 eV, and the images' correction is r²SCAN's.", "cell's_gap_eV": 2.43, "level_(+1/−1)_with_the_first_form_at_−1,_from_the_conduction_edge_eV": 0.75}], "notes": ["At charge +1, the film doesn't go back once the defect is undone, but in r²SCAN stays 0.26 eV over where it began.", "In the second form at −1, in r²SCAN, the highest filled level lies over the conduction edge or within 0.3 eV of it, so in a larger cell the band may take its electrons.", "In the second form at −1, the film doesn't go back once the defect is undone, but in r²SCAN stays 2.28 eV over where it began."], "note_on_the_runs": "A run of rough relaxations has up to four, with the time of all and the steps of the longest.", "run_times": ["rough r²SCAN relaxations of a search, in our DFT code, 31 runs (153 to 154 atoms): 47 to 579 s each on 8 vCPUs (AMD EPYC).", "relaxations with a learned potential, and not DFT, 2 runs (154 atoms): 6 s each on one shared H100.", "r²SCAN relaxation and single point, in our DFT code, 6 runs (153 to 154 atoms): 132 to 489 s each on 8 vCPUs (AMD EPYC, Intel Xeon).", "single points in HSE06, DD-PBE0, HISS, with the search for lower states, in our DFT code, 3 runs (153 to 154 atoms): 33 to 36 s each on one H200.", "HSE06 relaxation and single point, in our DFT code, 3 runs (153 to 154 atoms): 17 to 20 s each on one H200.", "r²SCAN force constants by finite differences, in our DFT code, 3 runs (154 atoms): 126 to 530 s each on 8 vCPUs (AMD EPYC, Intel Xeon).", "the molecule H₂ in each method, in our DFT code (2 atoms): 55 s on one H200.", "rough r²SCAN relaxations of a search, in our DFT code, 27 runs (153 to 154 atoms): 166 to 2,005 s each on 4 vCPUs (AMD EPYC, Intel Xeon).", "single points in HSE06, DD-PBE0, HISS, with the search for lower states, in our DFT code (154 atoms): 72 s on one H100.", "HSE06 relaxation and single point, in our DFT code (154 atoms): 33 s on one H100.", "single point with r²SCAN, then GW, in our DFT code (153 atoms): 32 s on one H200.", "single point with r²SCAN, then the RPA, in our DFT code, 2 runs (154 atoms): 68 to 70 s each on one H200.", "single points in r²SCAN, HSE06, DD-PBE0, HISS, with the search for lower states, in our DFT code (153 atoms): 91 s on one H200.", "single points in HSE06, with the search for lower states, in our DFT code (153 atoms): 29 s on one H200."]}